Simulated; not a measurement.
{"material": "amorphous Hf₀.₆Nb₀.₄O₂.₂ on monolayer MoS₂", "family": "amorphous insulators on monolayer channels", "design": {"channel": "MoS2", "host": "Hf", "guest": "Nb", "share": 0.4, "nitrogen": 0}, "what": "one periodic stack of amorphous Hf₀.₆Nb₀.₄O₂.₂ and monolayer MoS₂, with two interfaces", "formula": "Hf21Mo12Nb14H8O81S24", "method": "A stack is periodic, with one perfect trigonal prismatic sheet of 12 formula units between the two faces of a film of the insulator. The film was melted and quenched alone by the learned potential PET-MAD, with every mass set to 25 u, and four hydrogens on each face, which extra anions balance (two H₂O in an oxide). Restraints kept it within 21 Å, the anions apart, and each hydrogen on an anion near its face. That potential, with D3's dispersion, laid the sheet on the film and set the stack's height. Then r²SCAN+rVV10 relaxed its atoms for up to about eight steps at Γ, and r²SCAN at one other k-point lined up the sheet and the film's middle by the potentials at their atoms. The insulator's edges are medians over 6 cells of the glass alone, which PET-MAD quenched and r²SCAN relaxed. They are from PBE0 with 1/ε∞ of exact exchange, in one snapshot of PET-MAD's zero-point and 300 K vibrations. The sheet is cut from the 2H crystal, as r²SCAN+rVV10 relaxes that. Its edges are the free sheet's in HSE06, each moved as spin–orbit coupling moves r²SCAN's. The code is our DFT code, but for the crystal, the spin–orbit shifts and the glass's ε∞, which are VASP's.", "check_against_measurements": {"summary": "This method failed its check, against 20 barriers for holes by photoemission on MoS₂ and WS₂ of one or more layers. A change of insulator was 1.31 eV off (root mean square), where 0.5 was allowed and predicting no change gives 1.28. The values were 1.0 eV off, and the worst, one each of TiO₂ and ZnO, 2.5 eV. Three changes of channel on silica were 0.95 eV off, against 0.57. Six conduction edges by internal photoemission were from 0.4 eV too low to 1.4 eV too high. These figures are from before hydrogen was tethered to the anions in the melt. The channel's gap, which the barrier for electrons subtracts, is unchecked, as are the density, the permittivity and the bonds.", "properties": {}}, "caveats": ["The barriers rest on the dipoles of the film's faces, which the potential and the assumed amount of hydrogen set, and the standard errors leave that out. The potential feels no long-range field, and nothing keeps a film unpolarised. So a stack's barriers are for the film's middle, between faces whose own can differ by 2 eV. An insulator that is grown on a sheet may meet it quite differently, and its screening of the sheet's gap isn't included.", "A stack has a gap if r²SCAN gives it over 0.3 eV at its one k-point. The others are averaged in, and the mean is unsound if they are the majority.", "By our own rule, a cell is partly crystallised if its cations' strongest Bragg peak is over half a perfect crystal's. Glassy ones have 0.15 to 0.4 of it, and some lie between.", "The hybrid's gaps of these glasses can miss those of real films by about 2 eV either way. Silica's is 9.9 eV against a measured 8.9 (Afanas'ev and Stesmans, 2000).", "The quick quench leaves defects in some films, such as molecules of water, or silicon with under four anions."], "against_photoemission": "This very pair wasn't compared. In the check's Hf₀.₆₄Al₀.₃₆O₁.₈₂ on multilayer MoS₂, the barrier for holes is 0.34 eV below one group's measured value. In the check's HfO₂ on multilayer MoS₂, the barrier for holes is 0.19 eV above the median of 2 series of measurements (whose values span 0.2 eV). This design may miss by another amount.", "this_stack": {"electron_barrier_ev": 1.368, "hole_barrier_ev": 2.061, "r2scan_gap_at_one_k_point_ev": 2.085}, "mean_of_all_stacks": {"electron_barrier_ev": 1.162, "hole_barrier_ev": 2.266, "percent_with_a_gap": 100.0}, "partly_crystallised": false, "strongest_bragg_peak_of_the_cations": 0.247, "closest_pair_across_without_hydrogen": {"atoms": "S–O", "angstrom": 2.69}, "hydrogens_on_no_anion": 0, "oxygens_with_two_or_more_hydrogens": 1, "quench_ps": 15.0, "structure_from_learned_potential": {"lattice_angstrom": [[11.0, 0.0, 0.0], [-5.5, 9.526, 0.0], [0.0, 0.0, 22.538]], "sites_fractional": [["Mo", 0.1745, 0.6697, 0.0615], ["S", 0.8408, 0.3347, 0.9913], ["S", 0.8423, 0.3368, 0.1291], ["Mo", 0.3414, 0.003, 0.0631], ["S", 0.0103, 0.6723, 0.9918], ["S", 0.007, 0.6687, 0.13], ["Mo", 0.1739, 0.1695, 0.0628], ["S", 0.8418, 0.8381, 0.9925], ["S", 0.8412, 0.8367, 0.1306], ["Mo", 0.3407, 0.5032, 0.0616], ["S", 0.008, 0.1682, 0.9927], ["S", 0.0061, 0.1702, 0.1307], ["Mo", 0.5075, 0.8372, 0.0632], ["S", 0.1754, 0.504, 0.992], ["S", 0.1727, 0.502, 0.13], ["Mo", 0.5079, 0.3359, 0.0608], ["S", 0.1769, 0.0054, 0.9944], ["S", 0.1739, 0.0028, 0.1319], ["Mo", 0.6753, 0.6708, 0.0612], ["S", 0.3393, 0.335, 0.9932], ["S", 0.3433, 0.3385, 0.1303], ["Mo", 0.8407, 0.0034, 0.0619], ["S", 0.5076, 0.6722, 0.9941], ["S", 0.5087, 0.6683, 0.1312], ["Mo", 0.6749, 0.1694, 0.0614], ["S", 0.3417, 0.8375, 0.9939], ["S", 0.3388, 0.8349, 0.1318], ["Mo", 0.8429, 0.5028, 0.06], ["S", 0.507, 0.1681, 0.9928], ["S", 0.5098, 0.1719, 0.1307], ["Mo", 0.0085, 0.8371, 0.0618], ["S", 0.6753, 0.5038, 0.992], ["S", 0.6765, 0.5034, 0.1288], ["Mo", 0.0075, 0.3357, 0.0605], ["S", 0.6733, 0.0017, 0.9932], ["S", 0.6756, 0.0049, 0.1314], ["O", 0.1554, 0.783, 0.2848], ["O", 0.988, 0.0207, 0.4606], ["O", 0.8493, 0.2499, 0.6329], ["O", 0.0893, 0.8594, 0.4279], ["O", 0.1541, 0.5509, 0.3458], ["Hf", 0.1661, 0.0709, 0.8073], ["Hf", 0.4536, 0.2791, 0.5332], ["O", 0.9785, 0.3964, 0.8272], ["Nb", 0.7574, 0.9319, 0.5892], ["Hf", 0.6611, 0.5589, 0.8415], ["O", 0.8339, 0.7609, 0.8364], ["O", 0.8682, 0.6737, 0.4963], ["Nb", 0.6452, 0.8766, 0.3261], ["O", 0.6022, 0.2374, 0.5833], ["Nb", 0.5748, 0.0571, 0.5324], ["O", 0.9394, 0.2263, 0.7388], ["O", 0.1929, 0.719, 0.8437], ["Nb", 0.1794, 0.5791, 0.6502], ["O", 0.6167, 0.6243, 0.7663], ["O", 0.6777, 0.9143, 0.7918], ["O", 0.2115, 0.7623, 0.6775], ["O", 0.4454, 0.4827, 0.3614], ["O", 0.5076, 0.4501, 0.5917], ["O", 0.0779, 0.9793, 0.665], ["O", 0.5967, 0.0693, 0.7098], ["O", 0.043, 0.252, 0.2718], ["Hf", 0.7947, 0.8333, 0.7613], ["O", 0.2954, 0.551, 0.4478], ["O", 0.337, 0.3331, 0.4773], ["Nb", 0.8808, 0.2547, 0.3005], ["O", 0.3029, 0.8931, 0.375], ["Nb", 0.1764, 0.2023, 0.3058], ["O", 0.5873, 0.4507, 0.4849], ["Nb", 0.3458, 0.7128, 0.8157], ["O", 0.0926, 0.8641, 0.7628], ["O", 0.9587, 0.6011, 0.7571], ["O", 0.7647, 0.1089, 0.5271], ["O", 0.344, 0.593, 0.2622], ["Hf", 0.683, 0.6265, 0.5419], ["O", 0.202, 0.7524, 0.5045], ["O", 0.4947, 0.1366, 0.4794], ["O", 0.2975, 0.2087, 0.5981], ["Nb", 0.1162, 0.888, 0.3387], ["O", 0.7023, 0.2108, 0.7996], ["O", 0.2155, 0.1062, 0.377], ["Hf", 0.324, 0.3583, 0.658], ["O", 0.9241, 0.7848, 0.3465], ["O", 0.9116, 0.2949, 0.3785], ["O", 0.7651, 0.5451, 0.6046], ["O", 0.299, 0.5254, 0.8254], ["O", 0.0622, 0.7989, 0.5917], ["Hf", 0.342, 0.6816, 0.5232], ["O", 0.1104, 0.0199, 0.2783], ["O", 0.7836, 0.9163, 0.3793], ["O", 0.5007, 0.5142, 0.8908], ["O", 0.6609, 0.4972, 0.2695], ["O", 0.3679, 0.1362, 0.7978], ["O", 0.8243, 0.3721, 0.2667], ["O", 0.1705, 0.504, 0.7229], ["O", 0.1988, 0.2504, 0.7295], ["Hf", 0.0253, 0.7492, 0.8365], ["O", 0.336, 0.3189, 0.2651], ["Hf", 0.9993, 0.6221, 0.5364], ["O", 0.3604, 0.7131, 0.613], ["O", 0.1543, 0.2883, 0.3791], ["O", 0.1481, 0.5197, 0.5619], ["O", 0.0713, 0.2884, 0.4816], ["Hf", 0.5214, 0.2093, 0.7426], ["Nb", 0.4766, 0.5281, 0.4424], ["O", 0.0219, 0.5281, 0.4551], ["Hf", 0.1263, 0.3547, 0.7919], ["O", 0.1388, 0.2209, 0.8459], ["O", 0.3813, 0.97, 0.5764], ["Nb", 0.7763, 0.3686, 0.6237], ["O", 0.7706, 0.8456, 0.5197], ["O", 0.6338, 0.3885, 0.8019], ["Hf", 0.4952, 0.5262, 0.279], ["O", 0.9733, 0.0165, 0.7663], ["Hf", 0.3068, 0.7443, 0.3173], ["O", 0.3633, 0.0486, 0.679], ["Hf", 0.2253, 0.0036, 0.6044], ["Hf", 0.0096, 0.1183, 0.6811], ["Hf", 0.4268, 0.9056, 0.6653], ["O", 0.4927, 0.3511, 0.6978], ["Nb", 0.0993, 0.4451, 0.415], ["Hf", 0.6179, 0.5649, 0.6761], ["Hf", 0.292, 0.935, 0.4612], ["O", 0.5929, 0.9486, 0.6034], ["O", 0.6762, 0.7391, 0.6172], ["O", 0.9933, 0.5572, 0.6388], ["O", 0.6371, 0.7358, 0.2787], ["O", 0.8793, 0.4056, 0.5462], ["O", 0.4797, 0.7795, 0.3682], ["O", 0.4788, 0.8858, 0.2694], ["O", 0.9488, 0.0831, 0.5904], ["O", 0.6613, 0.6675, 0.4289], ["O", 0.4832, 0.813, 0.8737], ["O", 0.8469, 0.1199, 0.8569], ["O", 0.7394, 0.073, 0.2935], ["O", 0.4316, 0.5549, 0.6775], ["O", 0.8249, 0.7208, 0.6982], ["O", 0.4693, 0.8871, 0.4875], ["O", 0.7489, 0.3752, 0.7072], ["O", 0.8487, 0.5438, 0.8619], ["Hf", 0.8735, 0.8188, 0.4325], ["Nb", 0.1558, 0.1748, 0.4489], ["Nb", 0.8398, 0.4289, 0.795], ["O", 0.4977, 0.6345, 0.5175], ["O", 0.1273, 0.3245, 0.6296], ["Hf", 0.0185, 0.7538, 0.6845], ["O", 0.413, 0.7998, 0.7442], ["O", 0.7936, 0.9725, 0.6844], ["O", 0.1109, 0.9356, 0.8725], ["O", 0.2428, 0.073, 0.5051], ["Nb", 0.7499, 0.0914, 0.7589], ["Hf", 0.9822, 0.2892, 0.5609], ["H", 0.2525, 0.5122, 0.2552], ["H", 0.7595, 0.4103, 0.2663], ["H", 0.7476, 0.5854, 0.2743], ["H", 0.4941, 0.9293, 0.2311], ["H", 0.5797, 0.8671, 0.8596], ["H", 0.4136, 0.5037, 0.8748], ["H", 0.9345, 0.1174, 0.86], ["H", 0.8747, 0.2151, 0.8692]]}, "structure_after_r2scan": {"lattice_angstrom": [[11.0, 0.0, 0.0], [-5.5, 9.526, 0.0], [0.0, 0.0, 22.538]], "sites_fractional": [["Mo", 0.2184, 0.7519, 0.0619], ["S", 0.8849, 0.417, 0.9927], ["S", 0.8856, 0.4197, 0.1311], ["Mo", 0.3849, 0.0859, 0.0629], ["S", 0.0516, 0.7516, 0.9924], ["S", 0.0515, 0.7515, 0.1309], ["Mo", 0.218, 0.2511, 0.0654], ["S", 0.8857, 0.9201, 0.9929], ["S", 0.8858, 0.9186, 0.132], ["Mo", 0.3857, 0.5857, 0.0637], ["S", 0.0531, 0.2512, 0.9941], ["S", 0.05, 0.2524, 0.1325], ["Mo", 0.5519, 0.9184, 0.063], ["S", 0.22, 0.5848, 0.9932], ["S", 0.2173, 0.5859, 0.1318], ["Mo", 0.5522, 0.4189, 0.0634], ["S", 0.219, 0.0879, 0.9939], ["S", 0.2178, 0.0826, 0.1329], ["Mo", 0.7191, 0.753, 0.0624], ["S", 0.3815, 0.4152, 0.9965], ["S", 0.3889, 0.4217, 0.1342], ["Mo", 0.885, 0.0851, 0.063], ["S", 0.5516, 0.7517, 0.9939], ["S", 0.5531, 0.7523, 0.1326], ["Mo", 0.7182, 0.2521, 0.0627], ["S", 0.3861, 0.9196, 0.9931], ["S", 0.3842, 0.9184, 0.1316], ["Mo", 0.8853, 0.585, 0.0617], ["S", 0.5513, 0.2526, 0.9934], ["S", 0.552, 0.2518, 0.1324], ["Mo", 0.0521, 0.9191, 0.0621], ["S", 0.7177, 0.5849, 0.9932], ["S", 0.7206, 0.5875, 0.1314], ["Mo", 0.0517, 0.4184, 0.0624], ["S", 0.7179, 0.0849, 0.9938], ["S", 0.7186, 0.0857, 0.1324], ["O", 0.1405, 0.7483, 0.2856], ["O", 0.9715, 0.9941, 0.4565], ["O", 0.8383, 0.227, 0.6323], ["O", 0.0766, 0.8316, 0.4279], ["O", 0.1385, 0.5155, 0.3453], ["Hf", 0.1531, 0.0518, 0.8079], ["Hf", 0.4436, 0.2563, 0.5334], ["O", 0.9657, 0.3768, 0.8262], ["Nb", 0.7468, 0.9111, 0.5895], ["Hf", 0.6532, 0.5464, 0.84], ["O", 0.8246, 0.7445, 0.8331], ["O", 0.8566, 0.6494, 0.4959], ["Nb", 0.6265, 0.84, 0.3233], ["O", 0.5933, 0.2157, 0.5824], ["Nb", 0.5643, 0.0363, 0.5305], ["O", 0.9267, 0.2045, 0.7384], ["O", 0.1772, 0.6945, 0.8402], ["Nb", 0.1738, 0.5611, 0.6508], ["O", 0.604, 0.6072, 0.7641], ["O", 0.6661, 0.8969, 0.7906], ["O", 0.2029, 0.746, 0.6758], ["O", 0.4426, 0.4592, 0.3602], ["O", 0.4972, 0.4261, 0.5916], ["O", 0.0682, 0.9599, 0.6654], ["O", 0.5877, 0.0519, 0.7103], ["O", 0.0193, 0.2123, 0.274], ["Hf", 0.7811, 0.8146, 0.7584], ["O", 0.282, 0.5246, 0.4471], ["O", 0.3255, 0.3072, 0.4764], ["Nb", 0.8596, 0.2196, 0.3023], ["O", 0.2888, 0.861, 0.3754], ["Nb", 0.1585, 0.1694, 0.3057], ["O", 0.5749, 0.4254, 0.4848], ["Nb", 0.3287, 0.6872, 0.8116], ["O", 0.0861, 0.8482, 0.7635], ["O", 0.9467, 0.5841, 0.7569], ["O", 0.7539, 0.0892, 0.525], ["O", 0.3266, 0.5575, 0.2623], ["Hf", 0.6698, 0.6041, 0.54], ["O", 0.1898, 0.7289, 0.5053], ["O", 0.4817, 0.1133, 0.4778], ["O", 0.2823, 0.1863, 0.5958], ["Nb", 0.1026, 0.8553, 0.3389], ["O", 0.6869, 0.1916, 0.8025], ["O", 0.2023, 0.0764, 0.3772], ["Hf", 0.3125, 0.3334, 0.6579], ["O", 0.9102, 0.7503, 0.3465], ["O", 0.8957, 0.263, 0.3802], ["O", 0.7539, 0.5217, 0.6041], ["O", 0.2884, 0.5023, 0.8263], ["O", 0.0483, 0.7774, 0.5916], ["Hf", 0.3298, 0.6567, 0.5228], ["O", 0.0964, 0.987, 0.2792], ["O", 0.7675, 0.8793, 0.375], ["O", 0.5055, 0.5268, 0.892], ["O", 0.6415, 0.4566, 0.2659], ["O", 0.3563, 0.12, 0.7982], ["O", 0.8059, 0.3361, 0.2656], ["O", 0.1632, 0.494, 0.726], ["O", 0.1868, 0.2303, 0.7304], ["Hf", 0.0156, 0.7343, 0.8375], ["O", 0.3161, 0.2848, 0.2642], ["Hf", 0.9878, 0.6018, 0.5372], ["O", 0.3513, 0.6981, 0.6116], ["O", 0.1441, 0.2606, 0.3791], ["O", 0.1414, 0.4959, 0.5631], ["O", 0.0611, 0.2625, 0.4822], ["Hf", 0.5098, 0.19, 0.7438], ["Nb", 0.4608, 0.4999, 0.4418], ["O", 0.0131, 0.5022, 0.4562], ["Hf", 0.1151, 0.3354, 0.7926], ["O", 0.1194, 0.198, 0.8467], ["O", 0.3707, 0.9533, 0.5748], ["Nb", 0.7658, 0.347, 0.6241], ["O", 0.7603, 0.8243, 0.5203], ["O", 0.6236, 0.3735, 0.8008], ["Hf", 0.4781, 0.4907, 0.2762], ["O", 0.9608, 0.9952, 0.7654], ["Hf", 0.2903, 0.7091, 0.3178], ["O", 0.3546, 0.0316, 0.6784], ["Hf", 0.2121, 0.9817, 0.6039], ["Hf", 0.9979, 0.098, 0.6809], ["Hf", 0.4184, 0.8897, 0.6645], ["O", 0.4822, 0.331, 0.6981], ["Nb", 0.0841, 0.4136, 0.4156], ["Hf", 0.6066, 0.545, 0.6746], ["Hf", 0.2797, 0.9098, 0.461], ["O", 0.5843, 0.9325, 0.6028], ["O", 0.6623, 0.7157, 0.6164], ["O", 0.9865, 0.5365, 0.6392], ["O", 0.6184, 0.7, 0.2749], ["O", 0.8713, 0.3855, 0.5472], ["O", 0.4646, 0.7449, 0.3679], ["O", 0.4577, 0.8467, 0.2678], ["O", 0.9388, 0.0625, 0.5893], ["O", 0.6478, 0.6431, 0.4336], ["O", 0.4629, 0.7941, 0.8694], ["O", 0.8374, 0.1011, 0.8575], ["O", 0.7154, 0.0397, 0.2961], ["O", 0.4151, 0.5309, 0.6746], ["O", 0.8143, 0.6996, 0.6967], ["O", 0.4566, 0.8622, 0.4877], ["O", 0.7414, 0.3537, 0.7077], ["O", 0.8383, 0.5283, 0.8623], ["Hf", 0.8602, 0.7908, 0.4308], ["Nb", 0.1432, 0.1453, 0.4488], ["Nb", 0.8295, 0.4135, 0.7956], ["O", 0.4814, 0.6058, 0.5179], ["O", 0.1148, 0.304, 0.6317], ["Hf", 0.0094, 0.7356, 0.6859], ["O", 0.405, 0.7798, 0.7413], ["O", 0.7831, 0.9484, 0.6822], ["O", 0.1005, 0.9194, 0.874], ["O", 0.2257, 0.0452, 0.5041], ["Nb", 0.7385, 0.0764, 0.7615], ["Hf", 0.9733, 0.2696, 0.5613], ["H", 0.2343, 0.4765, 0.2569], ["H", 0.7366, 0.3694, 0.2648], ["H", 0.7281, 0.5447, 0.2709], ["H", 0.4657, 0.8825, 0.2281], ["H", 0.5601, 0.8485, 0.8559], ["H", 0.4128, 0.5033, 0.8774], ["H", 0.9312, 0.1101, 0.8607], ["H", 0.852, 0.1898, 0.873]]}, "definitions": "The barrier for holes is the channel's valence edge less the insulator's, and that for electrons is the insulator's conduction edge less the channel's. By our own rule, the glass's valence edge passes over one filled level for every 20 anions, which in oxides usually puts it 0.2 to 0.7 eV under the highest, and with nitrogen can put it further. Its conduction edge passes over up to as many empty levels that are spread over fewer than ten atoms.", "run_times": ["r²SCAN and HSE06 on the channel in our DFT code, 2 runs (3 to 12 atoms): 8 to 30 s each on 16 vCPUs (AMD EPYC, Intel Xeon).", "melt, quench and vibrations of the glass with PET-MAD, 6 runs (96 atoms): 1,964 to 2,461 s each on 4 vCPUs (AMD EPYC).", "r²SCAN relaxation of the glass in our DFT code, 6 runs (96 atoms): 124 to 821 s each on 16 vCPUs (AMD EPYC).", "levels of the glass in our DFT code, once with HSE06 and twice with dielectric-dependent PBE0, 6 runs (96 atoms): 454 to 756 s each on 16 vCPUs (AMD EPYC, Intel Xeon).", "melt and quench of the film with PET-MAD, 16 runs (124 atoms): 992 to 2,353 s each on 4 vCPUs (AMD EPYC, Intel Xeon).", "relaxation of the sheet on the film with PET-MAD and D3, 16 runs (160 atoms): 532 to 794 s each on 4 vCPUs (AMD EPYC).", "r²SCAN+rVV10 relaxation of the stack in our DFT code, 16 runs (160 atoms): 77 to 261 s each on 16 vCPUs (AMD EPYC, Intel Xeon)."]}